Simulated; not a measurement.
{"formula": "Cu2OCl2", "space_group": "Fddd", "property": "magnetic ground state among collinear orders", "method": {"name": "r²SCAN", "program": "dft", "known_error": "On insulators without a U in our tests, it told rightly whether a magnet has a net moment or is an antiferromagnet in 124 of 135, missed measured ordered moments by 0.4 μB on average, and gave an order to 9 of 22 that really have none. Its competing phases and elements may have used one too. Put on one zero, their energies agreed within 0.13 meV per atom in nine of ten, but about one magnetic run in fifty ended in another state."}, "notes": ["The moments are spins alone, and a site's is that within a sphere whose radius is about 0.4 of its atom's shortest bond."], "caution": "Some of these results are doubtful; see the notes after them.", "structure": {"origin_choice": 2, "cell": {"a": 7.67, "b": 9.472, "c": 9.712}, "sites": [["Cu", "16c", 0, 0, 0], ["O", "8a", 0.125, 0.125, 0.125], ["Cl", "16g", 0.125, 0.125, 0.4223]], "relaxed_in": "r²SCAN", "starting_structure": "a measured one from the Crystallography Open Database"}, "values": {"magnetic_order": "antiferromagnetic", "kind_of_order_is_decided_in_this_method": true, "net_moment_μB_per_formula_unit": 0.0, "site_moments_μB": {"Cu": [0.57, -0.57], "Cl": [0.13, -0.13, 0.0]}, "list_of_orders": [{"order": "the ground state's order (spins opposed in half of the Cu–Cu pairs at 3.05 Å, half at 3.09 Å and all at 3.39 Å)", "energy_meV_per_magnetic_atom": -22}, {"order": "spins opposed in none of the Cu–Cu pairs at 3.05 Å, all at 3.09 Å and all at 3.39 Å", "energy_meV_per_magnetic_atom": -15.0}, {"order": "spins opposed in half of the Cu–Cu pairs at 3.05 Å, none at 3.09 Å and half at 3.39 Å", "energy_meV_per_magnetic_atom": -10.1}, {"order": "spins opposed in all of the Cu–Cu pairs at 3.05 Å, none at 3.09 Å and all at 3.39 Å", "energy_meV_per_magnetic_atom": -4.6}, {"order": "parallel spins", "energy_meV_per_magnetic_atom": 0}]}, "measured": ["The measured magnetic order is antiferromagnetic, in an incommensurate spiral, by neutron diffraction, at low temperature (quoted by Inosov, arXiv:1806.10967, 2018).", "A real order can be non-collinear, or repeat over a longer distance than any of the few arrangements that are calculated."], "ground_state": {"method": "r²SCAN", "program": "dft", "energy_above_hull_meV_per_atom": 5}, "notes_on_the_results": {"notes": ["By their coarse meshes of k-points, the list's energies can be several meV off.", "Spins are opposed in half of the Cu–Cu pairs at 3.05 Å and in half at 3.09 Å. The spins form (102) layers 1.0 Å apart, two up and two down.", "This is the lowest state found from 19 collinear starts. The list's distances and energies, per Cu, are from rougher runs with fewer k-points, on one structure close to the final one. With the two compared states relaxed and with the full k-points, this state lies 20 meV per Cu below parallel spins. The list leaves out further states, from +0.6 up.", "Without a U, the gap in r²SCAN of a compound with moments on an open d shell can be several times too narrow."]}}